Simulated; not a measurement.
{"formula": "KH5", "space_group": "Imm2", "property": "relaxed structure and formation energy", "method": {"name": "r²SCAN", "program": "dft", "known_error": "On compounds other than oxides and halides in our tests, it missed measured formation enthalpies by 0.06 eV per atom and volumes by 1.6% on average. Its competing phases and elements may have used any of our builds. Put on one zero, their energies agreed within 0.13 meV per atom in nine of ten, but about one magnetic run in fifty ended in another state."}, "notes": ["The hull is built from a list of measured and predicted phases of these elements, in the same method. Most of those were relaxed by a learned potential and then loosely by DFT, which in a few left the potential's cell as it was.", "The formation energy leaves out zero-point energy, which matters with so much hydrogen.", "A label such as H1 counts that element's sites, in the structure's order.", "The formation energy is relative to bcc K and H₂ molecules.", "Our list of phases has no other structure of this formula, so none was compared.", "The gap in r²SCAN is typically 20 to 30% too narrow, by our tests."], "structure": {"cell": {"a": 4.944, "b": 5.065, "c": 5.642}, "sites": [["K", "2a", 0, 0, 0], ["H", "2b", 0, 0.5, 0.1843], ["H", "2b", 0, 0.5, 0.3181], ["H", "2b", 0, 0.5, 0.7767], ["H", "4c", 0.0762, 0, 0.4762]], "relaxed_in": "r²SCAN", "before_relaxation": {"source": "a calculated one from the Alexandria database", "space_group": "Cm", "cell": {"a": 7.171, "b": 4.979, "c": 4.77, "beta": 129.89}, "sites": [["K", "2a", 0, 0, 0], ["H", "2a", 0.1974, 0, 0.6888], ["H", "2a", 0.3369, 0, 0.8215], ["H", "2a", 0.5114, 0, 0.5537], ["H", "2a", 0.5375, 0, 0.4209], ["H", "2a", 0.7179, 0, 0.2145]]}}, "values": {"formation_energy_eV_per_atom": -0.05, "energy_above_hull_meV_per_atom": 47, "cohesive_energy_eV_per_atom": 2.14, "band_gap_eV": 3.45, "gap_is_direct": false, "least_direct_gap_eV": 3.88, "density_g_per_cm3": 1.04, "volume_Å3_per_atom": 11.77, "magnetic_order": "none", "dimensions_of_bonding": 3, "is_polar": true, "nearest_neighbours_Å": {"H–H": 0.75, "K–H": 2.68}, "neighbours": {"K": "16 H at 2.68 to 3.10 Å", "H1": "1 H at 0.76 Å and 2 K at 2.74 Å", "H2": "1 H at 0.76 Å and 2 K at 2.68 Å", "H3": "1 H at 2.30 Å and 4 K (2 at 2.83 and 2 at 2.92 Å)", "H4": "1 H at 0.75 Å and 2 K at 2.71 and 2.98 Å"}, "lowest_mixture_of_other_formulas": [{"formula": "H2", "share_of_atoms": 0.667}, {"formula": "KH", "space_group": "Fm-3m", "share_of_atoms": 0.333, "formation_energy_eV_per_atom": -0.292, "structure_is_from": "the Materials Project"}], "energy_above_that_mixture_meV_per_atom": 47}, "notes_on_the_results": {"notes": ["DFT reaches this structure both by itself and after a learned potential has taken the relaxation's first steps. No distortion of lower symmetry was looked for, except any that an order of spins or orbitals brings, so the crystal may be unstable against one.", "The crystal's relaxation began in space group Cm with 6 atoms in the primitive cell, and ended within 0.03 Å of the higher symmetry of space group Imm2.", "No moments survive from a start with parallel spins.", "The band gap is indirect, from Γ to a point near k = (0.21, 0.75, 0). The least direct gap lies at a point near k = (0.17, 0.73, 0). Here k is in the reciprocal axes of the conventional cell."]}, "run_times": {"relaxation_and_ground_state": ["The learned potential PET-MAD, first guess at the structure, which DFT may not use (6 atoms): 9 s on 4 vCPUs (AMD EPYC).", "r²SCAN single point, 2 runs (6 atoms, spin-polarised): 8 s (5×5×5 k-mesh) and 12 s (144 k-points) on 4 vCPUs (Intel Xeon).", "r²SCAN relaxation, 3 runs (6 atoms): from 8 s (100 k-points, 6 steps) to 17 s (5×5×5 k-mesh, 13 steps) on 4 vCPUs (Intel Xeon), summing to 33 s.", "r²SCAN relaxation (6 atoms, 8×8×8 k-mesh, 2 steps): 6 s on 16 vCPUs (Intel Xeon).", "r²SCAN single point with band energies, 3 runs (6 atoms, 5×5×5 k-mesh): from 4 s (bands at 43 k-points) to 10 s (bands at 240 k-points) on 4 vCPUs (Intel Xeon), summing to 20 s.", "Together these used 7.1 vCPU-minutes."]}}